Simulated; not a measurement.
{"material": "amorphous Y₂O₃", "defect": "interstitial B", "method": "These results are calculated by density functional theory, in the hybrid HSE06 unless a key names another functional. The film is modelled by 6 periodic cells, with no surface, which were chosen from 12 for a low energy and a wide gap. First the learned potential PET-MAD-S 1.6 quenched them from the melt at about 600 K/ps, with springs to keep hot anions from pairing. r²SCAN then aged each by keeping whichever of over 100 local disturbances lowered it, and r²SCAN+rVV10 relaxed it to zero stress. Plain r²SCAN then relaxed its atoms once more. Each site is a random hollow of a cell. The film only relaxes about the defect, and isn't melted or annealed with it, so an impurity that was there during growth may be bonded otherwise. The search can move the defect by a bond or more, and to another place at each charge. Our plane-wave PAW DFT code relaxed each charge at fixed volume and spin, first in r²SCAN (500 eV) from distorted starts and from the neighbouring charges' structures, and then in HSE06 (450 eV) from the best of those, at the k-point (¼, ¼, ¼), with Γ too for the band edges. Spin–orbit coupling and zero-point motion are left out. Charged cells have Kumagai and Oba's correction, and vertical levels that of Gake et al., both in our own code, with the film's dielectric constants from perturbation theory in r²SCAN, at Γ in one to three of its cells.", "known_error": "In our tests, mostly on vacancies, H and main-group guests in oxides and nitrides, a site's thermodynamic level in HSE06 moved by 0.05 eV in VASP at the same structures (root mean square), by 0.2 in a cell four times as large, and by 0.2 with 60% more starts, which moved a mean of six sites by 0.1. Most hardly moved, and a few by 1 eV or more. Those starts moved HSE06's vertical levels by 0.4 eV, and formation energies in both HSE06 and r²SCAN by 0.2, apart from two sites in Si₃N₄. Where we compared them, HSE06's gaps of such cells lay from about 1.5 eV under measured ones (SiO₂ and AlN) to about 1 over (Nb₂O₅), so whether a level near an edge is in a real film's gap isn't settled.", "check_against_measurements": "In HSE06, eleven vertical levels in amorphous oxides were 0.9 eV from measured absorption, photoemission and detrapping energies (root mean square), which misses our bar of 0.6, though an absorption also has the attraction that these leave out. The error in a change was 1.2 eV, against 2.1 for predicting none. HSE06's thermodynamic levels in two silicate glasses failed against redox potentials in melts: under 80% of pairs were in order, and changes were worse than predicting none. A melt compensates each charge and these cells don't, and the errors follow the defect's charge, by about 1 eV for each unit.", "definitions": "A level is the Fermi level at which two relaxed charges are equal in energy, whatever barrier lies between them. A vertical level keeps the atoms of its first charge, and has no attraction between electron and hole. Each method's edges are its own highest filled and lowest empty levels of the same cell with nothing added. They can be tail states, and they and the film's own traps can lie on the miscoordinated atoms that a fast quench leaves. U is the level at which a charge gains an electron less that at which it loses one. It is given only at sites where every carrier is on or beside the defect, and the spin on the B changes in both steps with no bond between anions made or broken, so its mean needn't be the difference of the mean levels. A carrier counts as spread if under about half of it lies in a sphere of 15 atoms' volume. So small a cell can't hold a shallow, hydrogen-like state. A state with no unpaired electron is spin-restricted. Each method has its own state of each charge, which is the lowest that it found, except that one with a spread carrier has to be 0.7 eV lower to count, and one with a carrier trapped elsewhere 0.5 eV. Charges that weren't tried can be lower, as the film itself can trap further carriers. A bond is any contact within 0.45 Å of the covalent radii's sum that no third atom bridges at over 80°. Formation energies have the Fermi level at the method's own valence edge, and exchange atoms with α-rhombohedral B. They leave out what the glass itself gained, where undoing the defect shows a gain. If the B held all the change, its formal valence would be the charge. An atom's spin or share is that in its Voronoi cell.", "charges_tried": ["+3", "+2", "+1"], "site": "6 of 6", "place_angstrom": [9.32, 3.46, 7.28], "the_host_cells_atoms_by_number_of_bonds_in_r2scan": {"O": {"3": 6, "4": 49, "5": 8}, "Y": {"5": 8, "6": 24, "7": 10}}, "structure_before_relaxing_made_from_the_r2scan_host": {"lattice_angstrom": [[11.605, -0.215, 0.183], [-0.215, 11.305, 0.391], [0.176, 0.379, 11.772]], "positions_angstrom": {"O1": [-0.41, 0.93, 12.12], "O2": [6.47, 3.55, 2.12], "O3": [4.42, 1.13, 8.62], "O4": [11.68, 0.71, 3.46], "O5": [8.88, 2.9, -0.3], "O6": [1.23, 11.81, 10.19], "O7": [3.0, 3.74, 3.3], "O8": [2.15, 9.4, 5.01], "O9": [9.16, 2.16, 5.66], "O10": [8.47, 10.74, 4.76], "O11": [7.64, 7.24, 1.96], "O12": [4.98, 7.55, 0.39], "O13": [8.04, 4.28, 8.83], "O14": [4.86, 3.92, 7.53], "O15": [8.66, 6.51, 5.47], "O16": [3.49, 5.86, 12.77], "O17": [0.85, 2.41, 6.83], "O18": [4.83, 4.09, 11.11], "O19": [11.3, 9.47, 8.98], "O20": [5.01, 6.1, 3.46], "O21": [5.11, 1.3, 1.24], "O22": [7.23, 9.46, 10.69], "O23": [4.6, -0.33, 10.94], "O24": [2.34, 4.78, 6.67], "O25": [6.36, 1.34, 4.34], "O26": [8.98, 1.95, 2.37], "O27": [11.36, -3.45, 5.2], "O28": [9.47, 0.13, 8.79], "O29": [1.27, 5.85, 9.19], "O30": [10.18, 9.02, 3.08], "O31": [7.47, 10.83, 1.96], "O32": [4.38, 6.94, 6.11], "O33": [2.37, 1.24, 0.44], "O34": [9.74, 6.92, 9.36], "O35": [5.02, 9.41, 8.68], "O36": [10.98, -0.19, 6.25], "O37": [11.0, 2.53, 9.35], "O38": [3.23, 0.76, 3.18], "O39": [2.44, 7.26, 3.02], "O40": [6.64, 6.77, 8.23], "O41": [6.85, 1.7, 10.5], "O42": [1.17, 6.44, 0.11], "O43": [11.4, 6.46, 3.01], "O44": [8.24, 9.14, 7.31], "O45": [4.02, 2.17, 5.59], "O46": [4.13, 6.34, 9.62], "O47": [10.5, 8.8, 11.59], "O48": [11.62, 3.65, 3.72], "O49": [10.12, 5.8, 12.34], "O50": [1.66, 9.56, 1.69], "O51": [8.98, 4.79, 3.36], "O52": [2.45, 3.23, 9.67], "O53": [2.2, -0.04, 7.03], "O54": [4.93, 9.97, 5.59], "O55": [4.92, 9.47, 2.63], "O56": [7.24, 1.13, 7.72], "O57": [1.97, 8.42, 8.15], "O58": [10.48, 4.89, 6.88], "O59": [6.31, 4.12, 5.04], "O60": [6.84, 8.33, 4.67], "O61": [0.95, 3.95, 12.55], "O62": [1.82, 8.77, -0.97], "O63": [6.85, 6.02, 11.0], "Y64": [6.01, 2.39, 6.48], "Y65": [12.11, 10.28, 11.99], "Y66": [0.63, 9.45, 6.77], "Y67": [9.24, 9.2, 9.6], "Y68": [9.89, -0.1, 2.38], "Y69": [11.25, 1.9, 5.21], "Y70": [2.97, 6.59, 7.81], "Y71": [7.95, 2.93, 3.99], "Y72": [4.27, 2.02, 10.8], "Y73": [4.12, 8.07, 4.18], "Y74": [10.21, 3.65, 1.7], "Y75": [6.04, 11.23, 9.72], "Y76": [6.54, 8.94, 1.12], "Y77": [1.57, 5.32, 2.31], "Y78": [12.02, 4.1, 8.07], "Y79": [7.13, 6.16, 3.88], "Y80": [2.92, 10.37, 9.27], "Y81": [4.12, 4.8, 5.22], "Y82": [8.73, 6.05, 7.61], "Y83": [3.48, 10.9, 1.71], "Y84": [4.79, 2.4, 3.14], "Y85": [0.05, 0.7, 8.11], "Y86": [0.46, 7.74, 9.99], "Y87": [3.21, 11.25, 5.59], "Y88": [0.73, 8.62, 3.51], "Y89": [3.0, 2.51, 7.56], "Y90": [2.8, 7.74, 0.74], "Y91": [7.24, 1.73, 0.84], "Y92": [6.44, 10.56, 4.01], "Y93": [8.85, 5.36, 10.76], "Y94": [1.61, 2.08, 2.36], "Y95": [0.57, 1.98, -0.86], "Y96": [9.12, 8.68, 5.16], "Y97": [5.59, 5.66, 12.82], "Y98": [9.82, 7.26, 1.63], "Y99": [5.84, 4.81, 9.26], "Y100": [2.65, 5.15, 10.88], "Y101": [10.55, 5.49, 4.78], "Y102": [6.04, 8.44, 6.84], "Y103": [8.75, 2.23, 9.43], "Y104": [8.59, 11.41, 6.92], "Y105": [5.78, 7.83, 10.08], "B106": [9.32, 3.46, 7.28]}}, "gap_in_hse06_ev": 5.1, "gap_in_r2scan_ev": 4.08, "levels": [{"charges": "+3/+2", "above_valence_edge_in_hse06_ev": 4.07, "below_conduction_edge_in_hse06_ev": 1.03, "above_valence_edge_in_r2scan_ev": 3.15}, {"charges": "+2/+1", "above_valence_edge_in_hse06_ev": 2.55, "below_conduction_edge_in_hse06_ev": 2.55, "above_valence_edge_in_r2scan_ev": 1.78}, {"charges": "+3/+1", "above_valence_edge_in_hse06_ev": 3.31, "below_conduction_edge_in_hse06_ev": 1.79, "above_valence_edge_in_r2scan_ev": 2.47}], "vertical_levels": [{"from_charge": "+2", "to_charge": "+3", "above_valence_edge_in_hse06_ev": 2.1, "below_conduction_edge_in_hse06_ev": 3.0}, {"from_charge": "+2", "to_charge": "+1", "above_valence_edge_in_hse06_ev": 4.91, "below_conduction_edge_in_hse06_ev": 0.19}, {"from_charge": "+1", "to_charge": "+2", "above_valence_edge_in_hse06_ev": 1.06, "below_conduction_edge_in_hse06_ev": 4.05}], "u_by_charge_in_hse06_ev": {"+2": -1.52}, "states_in_hse06": [{"charge": "+3", "unpaired_electrons": 0, "lowest_of_the_charges_tried_at_fermi_levels": "below 3.31 eV", "formation_energy_in_r2scan_ev": -5.8, "correction_included_in_hse06_ev": 1.03, "bonds_of_the_added_B": "O at 1.39, O at 1.39, O at 1.39 Å", "unpaired_electrons_tried_in_either_method": [0], "starts": {"HSE06": 2, "r²SCAN": 9}, "largest_force_ev_per_angstrom": 0.034, "relaxed_positions_of_atoms_that_moved_over_0.15_angstrom": {"O5": [8.8, 2.88, -0.43], "O9": [9.1, 2.76, 6.05], "O11": [7.72, 7.37, 2.03], "O13": [8.31, 3.94, 8.06], "O44": [8.33, 8.92, 7.28], "O52": [2.24, 3.33, 9.52], "O56": [7.24, 0.97, 7.66], "O58": [10.25, 4.66, 6.94], "O63": [6.89, 5.88, 10.88], "Y65": [12.24, 10.35, 12.08], "Y67": [9.35, 9.24, 9.88], "Y71": [7.86, 3.04, 3.89], "Y78": [12.14, 4.06, 8.16], "Y82": [8.72, 6.62, 7.58], "Y96": [9.12, 8.67, 4.99], "Y103": [8.75, 2.07, 9.45], "Y104": [8.58, 11.13, 7.06], "B106": [9.2, 3.76, 7.01]}}, {"charge": "+2", "unpaired_electrons": 1, "carriers": "on or beside the defect", "formation_energy_in_r2scan_ev": -2.65, "correction_included_in_hse06_ev": 0.51, "bonds_of_the_added_B": "O at 1.44, O at 1.45, O at 1.48 Å", "atoms_with_most_spin": [{"atom": "B106", "spin": 0.4}, {"atom": "Y103", "spin": 0.13, "from_the_added_atom_angstrom": 2.8, "bonds": "O at 2.21, O at 2.27, O at 2.28, O at 2.30, O at 2.41, O at 2.66 Å"}, {"atom": "O9", "spin": 0.1, "from_the_added_atom_angstrom": 1.4, "bonds": "B at 1.44, Y at 2.31, Y at 2.54, Y at 2.82 Å"}], "unpaired_electrons_tried_in_either_method": [1], "starts": {"HSE06": 2, "r²SCAN": 18}, "largest_force_ev_per_angstrom": 0.036, "relaxed_positions_of_atoms_that_moved_over_0.15_angstrom": {"O4": [11.62, 0.79, 3.59], "O9": [8.87, 2.87, 5.87], "O13": [8.26, 4.04, 8.07], "O44": [8.32, 8.96, 7.31], "O51": [8.96, 4.91, 3.25], "O56": [7.21, 0.98, 7.62], "O58": [10.28, 4.58, 6.88], "O59": [6.2, 4.14, 4.9], "O63": [6.92, 5.93, 10.85], "Y64": [6.14, 2.42, 6.38], "Y67": [9.32, 9.19, 9.79], "Y71": [7.85, 3.1, 3.81], "Y82": [8.68, 6.44, 7.55], "Y103": [8.84, 2.11, 9.4], "Y104": [8.58, 11.18, 7.07], "B106": [9.23, 3.59, 7.06]}}, {"charge": "+1", "unpaired_electrons": 0, "carriers": "on or beside the defect", "lowest_of_the_charges_tried_at_fermi_levels": "above 3.31 eV", "formation_energy_in_r2scan_ev": -0.86, "correction_included_in_hse06_ev": 0.17, "bonds_of_the_added_B": "O at 1.40, O at 1.42, Y at 2.73 Å", "unpaired_electrons_tried_in_either_method": [0, 2], "starts": {"HSE06": 2, "r²SCAN": 19}, "largest_force_ev_per_angstrom": 0.033, "relaxed_positions_of_atoms_that_moved_over_0.15_angstrom": {"O9": [9.23, 2.47, 5.59], "O52": [2.24, 3.34, 9.49], "O56": [7.08, 0.95, 7.55], "O58": [10.18, 4.27, 6.8], "Y69": [11.43, 1.86, 5.18], "Y71": [7.87, 3.05, 3.8], "Y72": [4.42, 1.97, 10.87], "Y78": [12.09, 4.0, 8.17], "Y82": [8.56, 6.07, 7.65], "B106": [9.49, 3.03, 6.84]}}]}